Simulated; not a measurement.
{"formula": "Y2Cu2GeSi", "space_group": "P-6m2", "property": "plasma frequency and Fermi velocity", "method": {"name": "r²SCAN", "program": "The DFT code and BoltzTraP2 26.3.1", "known_error": "In our tests on 28 metals, its plasma frequencies missed the measured ones by 13% in the median and were mostly too high, most of all in the magnets Fe and FeSn, at 1.7 and 2.6 times the measured."}, "notes": ["BoltzTraP2 interpolated the bands from 150 irreducible k-points. The sums over the Fermi surface are at 300 K, without spin–orbit coupling. The plasma frequency is Drude's, unscreened. All electrons are taken to have one mean free path λ, which isn't calculated. Correlations that make electrons heavier are left out."], "structure": {"cell": {"a": 4.142, "c": 7.619}, "sites": [["Y", "2g", 0, 0, 0.2485], ["Cu", "1c", "1/3", "2/3", 0], ["Cu", "1f", "2/3", "1/3", 0.5], ["Ge", "1d", "1/3", "2/3", 0.5], ["Si", "1e", "2/3", "1/3", 0]], "relaxed_in": "r²SCAN", "starting_structure": "a calculated one from the Open Quantum Materials Database"}, "values": {"plasma_frequency_eV": 2.65, "rms_fermi_velocity_1e5_m_per_s": 3.63, "resistivity_times_mean_free_path_1e-16_ohm_m2": 32.7, "lowest_plasma_frequency_eV": 1.6, "highest_plasma_frequency_eV": 3.04, "resistivity_times_mean_free_path_along_best_axis_1e-16_ohm_m2": 25.5, "resistivity_times_mean_free_path_along_worst_axis_1e-16_ohm_m2": 75.9}, "ground_state": {"method": "r²SCAN", "program": "dft", "energy_above_hull_meV_per_atom": 2, "magnetic_order": "none"}, "notes_on_the_results": {"notes": ["The plasma frequency is 3.04 eV in the ab plane and 1.60 along c, with a root mean square of 2.65. On their own k-mesh, these sums have 0.38 states per eV and atom at the Fermi level.", "The resistivity times λ is 25.5 × 10⁻¹⁶ Ω m² in the ab plane and 75.9 along c, with a harmonic mean of 32.7."]}, "run_times": {"this_property": ["r²SCAN single point with band energies, 2 runs (6 atoms, 500 k-points): 14 s (bands at 64 k-points) and 21 s (bands at 150 k-points) on 4 vCPUs (AMD EPYC).", "r²SCAN single point with band energies (6 atoms, 500 k-points, bands at 320 k-points): 10 s on 16 vCPUs (AMD EPYC).", "BoltzTraP2, band interpolation and Boltzmann transport, 2 runs (6 atoms, 6 bands): 8 s (150 irreducible k-points) and 11 s (64 irreducible k-points) on 4 vCPUs (AMD EPYC).", "Together these used 6.3 vCPU-minutes."]}}